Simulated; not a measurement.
{"defect": "a dangling bond on Si, backed by two Si and one O", "passivant": "H", "place": "0.6 Å into the Si from interface 1, the upper (001) face of Si under SiO₂", "stack": "Al-doped HfO₂/SiO₂ on Si(001)", "series": ["one dangling bond's passivants (at H101, a dangling bond on Si, backed by two Si and one O) in a stack of Al-doped HfO₂/SiO₂ on Si(001), by the passivant", "H on the dangling bonds in a stack of Al-doped HfO₂/SiO₂ on Si(001)"], "model": "The clean cell has 290 atoms and is 10.9 × 10.9 Å in the plane. It repeats 16 Å of Si, 6 Å of amorphous SiO₂, 11 Å of amorphous HfO₂ and 5 Å of amorphous SiO₂, with no vacuum. The cell is a periodic stack of 16 Å of Si(001), at its own r²SCAN lattice in the plane, and 11 Å of amorphous HfO₂, of about 9.2 g/cm³, with 6 Å of amorphous SiO₂ between them on each side. Two Al atoms (1.7×10¹⁴ cm⁻²) lie at each interface of the SiO₂ with the HfO₂, as a dipole layer. The channel's two faces have 24 Si–O and 4 Si–H bonds, and 2 Si–Si between their own atoms. The film has just enough oxygen to close every shell. The learned potentials NEP89 and PET-MAD melted the film and cooled it over about 160 ps, with restraints that kept the faces' chosen bonds, the layers and a small dipole, and kept it from crystallising. It was chosen from several such quenches for a clean gap and a weak field in the channel, in r²SCAN. r²SCAN made and undid 24 defects in it, to let it settle, and relaxed its atoms and its period. A real interface has many local structures, and this is only one model.", "method": "Plane-wave PAW DFT in our DFT code, with waves that fade out about a cutoff of 510 eV and end at 561, the one k-point (¼, ¼, ¼) and 0.01 eV of Gaussian smearing. The meta-GGA r²SCAN and the screened hybrid HSE06 each relaxed all the atoms, at a fixed lattice. The learned potential PET-MAD, which knows no charge, relaxed 10 starts of the bare defect and 12 with the passivant, and proposed their forms. Rough neutral single points, and then the relaxed states' orbitals, suggested which charges could be stable with the Fermi level between about -1.6 and 2.7 eV on HSE06's scale below. No charge past ±4 was tried, nor past ±2 in a cell that differs from the clean one only by an O atom or an added H. r²SCAN relaxed the likeliest forms, and any that were built by rule, with the charge +1, 0 or −1 when bare and 0 with the passivant. In each charge that the passivated one held, it also relaxed any new form among the lowest two that another learned potential found from those forms and 32 or more distortions. HSE06 relaxed the lowest of them, and further starts. Each charge's lowest state was then solved again with a free spin and a search for lower electronic states. A charge counts only if it stays at the defect, and its periodic images are removed by this study's own solution of Komsa and Pasquarello's model for layered dielectrics. The single points are only of the charges that HSE06 holds. So small a cell can't show a shallow level. A layer's band edges are calculated apart, in the same functional on a k-mesh, and lined up by the potential at its inner atoms. They are the bulk material's, and lack a thin layer's confinement, though a monolayer's are those of the lone sheet. A crystal's have r²SCAN's shift from spin–orbit coupling, which nothing else has, and a glass's lie in the tails of its bands. No energy has vibrations or temperature.", "known_errors": "Against 10 measured activation energies of H₂'s reaction with dangling bonds and of the H's loss, with zero-point terms, HSE06 was 0.35 eV off on average (16% of their size). That missed our marks, but beat predicting no change between like cases. The others' mean misses were: HISS 0.36 eV (17%), r²SCAN 0.39 eV (18%). At the Si and Ge of a channel, its barriers counted from H₂ in the gas were on average 0.33 eV too low (21%), and its energies to free an H atom 0.48 eV too high (18%). Some of the measured barriers count from H₂ dissolved in the oxide, which could move that first error by 0.1 eV (6%) either way. Those are all in Si, SiGe, SiC or SiO₂, and no other material's, passivant's or step's energy was checked. r²SCAN's anharmonic X–H stretches were on average 2.6% from 12 measured ones, some of them on free surfaces. That failed our check, as it did no better between like cases than predicting no change. Against 10 measured levels of dangling bonds at Si and SiC under SiO₂, HSE06 was 0.58 eV off on average (28% of the gap). That failed our check, as it did no better between like cases than predicting no change. On Si its +1/0 levels were on average 0.31 eV too low (28%), and its 0/−1 levels 0.13 eV too high (12%). On SiC those of a C adatom over a second-layer C, which may not be the measured centre, were 2.01 eV too high (62%). Against 46 measured levels of main-group defects in bulk crystals, placed in the middle of such stacks' channels, HSE06 gave a value for 43, and was 0.13 eV off on average (7% of the gap). That missed our marks, but beat predicting no change between like cases. Against 24 measured levels of transition metals placed likewise, HSE06 was 0.18 eV off on average (13% of the gap). That passed our check. Against 9 measured levels in insulators, which are less surely assigned, HSE06 gave a value for 7, and was 0.54 eV off on average (8% of the insulator's calculated gap), mostly too low. That missed our marks, but beat predicting no change between like cases. Against 36 measured valence offsets at insulators, HSE06 was 0.73 eV off on average (36% of their size), mostly too low. That missed our marks, but beat predicting no change between like cases. HSE06's isotropic hyperfine couplings were a median of 22% from 9 measured ones. That missed our marks, but beat predicting no change between like cases. A 4×4 k-mesh moved r²SCAN's formation energies of seven defects by up to 0.03 eV (about 1%) in a stack on Si that is 12 Å wide, and a Si vacancy's by 0.18 eV (about 5%) in one of 11 Å. The search for forms had one round unless the method says two, and it can miss a lower one, above all in a glass. After one round, a harder search put some charge over 0.1 eV lower in r²SCAN in 18 of 70 random defects, by 0.55 eV on average (19% of those formation energies) and up to 1.3. After two, a third round did so in 8 of 50 others, by 0.47 eV on average (23% of those formation energies) and up to 1.0. A state with fewer than two unpaired electrons had our DFT code's light search for lower electronic states, and its standard one lowered none of 180 such states. In 139 defects, VASP's r²SCAN levels on the same structures differed by 0.02 eV on average (0.8% of the first layer's HSE06 gap). In 73 cases drawn at random, a wider search from another seed found a passivated form over 0.1 eV lower in r²SCAN for 21, by up to 3.44 eV (74% of its binding energy). In 69 cases, VASP's r²SCAN binding energy on the same structures differed by 0.03 eV on average (0.5%).", "notes": ["The passivated site is the clean stack's own, which was built round this H.", "In each charge the search preferred forms in which the passivant stays as a cap on that atom. One with other bonds can be lower.", "The lone interstitial: In HSE06's charge +1 it brings the new bonds Si51–H291 and Si57–H291. In HSE06's charge −1 it brings the new bond Si33–H291.", "Bare: At a level outside the gap of Si, one of the two charges would in time give its carrier to those bands. It stays at the defect here, since this thin cell's gap is wider or its own atoms hold it.", "With the passivant: No other charge was run, as no form had an orbital at the defect that could take one in that range. This cell can't show a shallow level.", "With the passivant: The defect may have further levels in its own layer's wider gap, since a charge whose orbital lies in the bands of Si can't be kept on it here."], "conventions": "Edges, levels and orbitals count from each functional's own valence edge of Si, where that layer comes nearest to the bare defect, though a lone interstitial inside that layer counts from the edge at its own place. A built-in field makes that edge vary with depth, which moves any energy that changes the charge. A binding energy is what it takes to remove the passivant, and a reaction energy is negative where passivation gives energy off. An energy at an edge or at mid-gap has the Fermi level there in Si, and each defect in its lowest held charge. Atoms keep their numbers in the clean stack, added ones follow those, and z runs across the layers. Each near atom is at its periodic image nearest the defect, so a bond may cross the cell's edge. An IAO charge is an atom's charge in our DFT code's intrinsic atomic orbitals.", "band_edges_eV": {"HSE06": {"Si": {"valence": 0.0, "conduction": 1.13}, "amorphous SiO₂": {"valence": -3.61, "conduction": 3.87}, "amorphous HfO₂": {"valence": -3.36, "conduction": 2.19}}, "HISS": {"Si": {"valence": 0.0, "conduction": 1.41}, "amorphous SiO₂": {"valence": -4.1, "conduction": 4.44}, "amorphous HfO₂": {"valence": -3.79, "conduction": 2.57}}, "TASK": {"Si": {"valence": 0.0, "conduction": 1.0}, "amorphous SiO₂": {"valence": -3.36, "conduction": 5.14}, "amorphous HfO₂": {"valence": -3.11, "conduction": 2.2}}, "r²SCAN": {"Si": {"valence": 0.0, "conduction": 0.76}, "amorphous SiO₂": {"valence": -3.07, "conduction": 3.29}, "amorphous HfO₂": {"valence": -2.78, "conduction": 1.66}}, "G₀W₀ from HSE06, in the bulk crystal, on HSE06's scale, with no like correction to the defect's levels": {"known_error": "G₀W₀'s edges aren't shown to be better than the hybrids'. It has no vertex terms or vibrations, its gap of Si is 1.41 eV, or 26% over the 1.12 measured at room temperature, and a start from r²SCAN made seven crystals' gaps 6 to 15% narrower.", "Si": {"valence": -0.55, "conduction": 0.86}}}, "binding_energy_eV": {"against a free H atom": {"with both in charge 0": {"HSE06": 3.64, "HISS": 3.71, "r²SCAN": 3.64}, "at the valence edge": {"HSE06": 3.34, "HISS": 3.29, "r²SCAN": 3.57}, "at mid-gap": {"HSE06": 3.64, "HISS": 3.71, "r²SCAN": 3.64}, "at the conduction edge": {"HSE06": 3.64, "HISS": 3.71, "r²SCAN": 3.64}}, "against interstitial H, as found at one place 6.5 Å into the Si": {"at the valence edge, where HSE06 gives that the charge +1": {"HSE06": 1.91, "r²SCAN": 2.26}, "at mid-gap, where HSE06 gives that the charge +1": {"HSE06": 2.77, "r²SCAN": 2.72}, "at the conduction edge, where HSE06 gives that the charge −1": {"HSE06": 2.64, "r²SCAN": 2.69}}}, "reaction_energy_at_mid-gap_eV": {"exchanging atoms with H₂ molecules": {"HSE06": -1.38, "HISS": -1.45, "r²SCAN": -1.31}}, "effect on the gap of Si": {"bare, it has a deep level in the gap; with the passivant, it is neutral across the gap": ["HSE06", "HISS", "r²SCAN"]}, "lowest_held_charges_as_the_Fermi_level_rises_through_that_gap": {"bare": {"HSE06": ["+1", "0"], "HISS": ["+1", "0"], "TASK": ["0", "−1"], "r²SCAN": ["+1", "0"]}, "passivated": {"HSE06": ["0"], "HISS": ["0"], "r²SCAN": ["0"]}}, "charge_transition_levels_eV": {"bare": {"+1/0": {"HSE06": 0.3, "HISS": 0.42, "TASK": -0.11, "r²SCAN": 0.07}, "0/−1": {"HSE06": 1.2, "HISS": 1.56, "TASK": 0.98, "r²SCAN": 0.96}}, "passivated": "No deep level was found."}, "agreement_of_the_functionals": {"spread_of_the_binding_energy_at_mid-gap": "0.07 eV, or 2% of HSE06's binding energy", "all_give_the_reaction_with_the_elements_one_sign": true, "all_give_one_effect_on_the_gap": true}, "bare_at_mid-gap_in_HSE06": [{"charge": "0", "net_spin_moment_mu_B": 1, "atoms": [{"atom": "Si90", "bonds_angstrom": {"O97": 1.645, "Si81": 2.326, "Si82": 2.327}, "bond_angles_degrees": [104.5, 105.2, 113.2], "iao_charge": 0.55, "iao_charge_in_the_clean_stack": 0.69}], "largest_move_of_a_host_atom_angstrom": {"within 5 Å": 0.04, "beyond": 0.01}, "hirshfeld_spins": {"Si90": 0.59}, "hyperfine_couplings_MHz": [{"atom": "Si90", "isotope": "Si-29", "isotropic": -475.8, "principal_values": [-607.2, -411.5, -408.6]}, {"atom": "Si82", "isotope": "Si-29", "isotropic": -37.8, "principal_values": [-51.8, -31.8, -29.7]}, {"atom": "Si81", "isotope": "Si-29", "isotropic": -35.2, "principal_values": [-50.1, -28.8, -26.9]}, {"atom": "O97", "isotope": "O-17", "isotropic": -30.4, "principal_values": [-45.5, -23.1, -22.4]}], "localised_orbitals": [{"eV": -0.14, "spin": "up", "filling": 1.0, "share_on_the_near_atoms": 0.78, "largest_shares": {"Si90": 0.42, "Si81": 0.08, "Si82": 0.08}}], "included_correction_for_periodic_images_eV": 0.0}], "passivated_in_HSE06": [{"charge": "0", "net_spin_moment_mu_B": 0, "atoms": [{"atom": "Si90", "bonds_angstrom": {"H101": 1.483, "O97": 1.642, "Si81": 2.329, "Si82": 2.33}, "bond_angles_degrees": [104.9, 105.6, 108.7, 111.7, 112.3, 113.1], "iao_charge": 0.7, "iao_charge_in_the_clean_stack": 0.69}, {"atom": "H101", "bonds_angstrom": {"Si90": 1.483}, "iao_charge": -0.09, "iao_charge_in_the_clean_stack": -0.09}], "distances_across_the_defect_angstrom": {"Si90–H101": 1.48}, "largest_move_of_a_host_atom_angstrom": {"within 5 Å": 0.0, "beyond": 0.0}, "included_correction_for_periodic_images_eV": 0.0, "near_atoms_angstrom": {"Si90": [-0.31, -0.33, -0.59], "H101": [0.31, 0.33, 0.59], "O97": [-1.41, -1.43, -0.06], "Si82": [1.25, -1.57, -1.81], "Si81": [-1.49, 1.14, -1.95], "O202": [0.99, 2.29, 2.42], "Si89": [-2.46, -2.6, -0.49], "O102": [-2.24, 2.78, 0.67], "O104": [2.64, -2.58, 1.03], "Si91": [-3.05, 2.27, -0.64], "Si93": [2.22, -3.2, -0.4], "Si76": [-0.08, 2.56, -3.15], "Si77": [2.62, -0.18, -3.13], "O134": [-0.78, 0.99, 3.89], "O106": [3.07, 2.58, 0.96], "Si138": [-0.13, 2.45, 3.56], "Si73": [-2.88, -0.24, -3.23], "Si74": [-0.09, -2.89, -3.24], "Si189": [2.54, 2.74, 2.46]}}], "hydrogen's_vibrations_in_r²SCAN": {"charge": "0", "stretches_with_only_that_bond's_atoms_moving_per_cm": [{"bond": "Si90–H101", "length_angstrom": 1.484, "with_H": {"harmonic": 2211, "anharmonic_fundamental": 2145}, "with_D": {"harmonic": 1591, "anharmonic_fundamental": 1556}}], "harmonic_modes_of_its_H_with_all_other_atoms_held_per_cm": [645, 737, 2175], "their_zero_point_energy_eV": {"H": 0.22, "D": 0.156}}, "run_times": ["r²SCAN relaxation in our DFT code, 9 runs (289 to 290 atoms): 133 to 393 s each on 16 vCPUs (AMD EPYC).", "search of the defect's forms with the learned potential PET-MAD, 4 runs (289 to 291 atoms): 260 to 662 s each on 16 vCPUs (AMD EPYC).", "r²SCAN single point with a search for lower states in our DFT code, 4 runs (289 to 290 atoms): 171 to 384 s each on 32 vCPUs (AMD EPYC).", "r²SCAN rough single points on the proposed forms in our DFT code, 6 runs (289 to 291 atoms): 84 to 258 s each on 16 vCPUs (AMD EPYC, AMD EPYC 9755, Intel Xeon 6975P-C).", "HSE06 relaxation in our DFT code, 4 runs (289 to 290 atoms): 542 to 1,233 s each on 32 vCPUs (AMD EPYC, Intel Xeon).", "HSE06 single point with a search for lower states in our DFT code, 4 runs (289 to 290 atoms): 70 to 77 s each on one H200.", "HISS single point with a search for lower states in our DFT code, 4 runs (289 to 290 atoms): 84 to 104 s each on one H200.", "TASK single point with a search for lower states in our DFT code, 4 runs (289 to 290 atoms): 187 to 435 s each on 32 vCPUs (AMD EPYC).", "r²SCAN relaxation in our DFT code, 34 runs (290 to 291 atoms): 12 to 46 s each on one H100.", "relaxations with a learned potential, and not DFT, 7 runs (290 to 291 atoms): 6 to 13 s each on one shared H100.", "r²SCAN single point with a search for lower states in our DFT code, 4 runs (290 to 291 atoms): 20 to 26 s each on one H100.", "HSE06 relaxation in our DFT code, 7 runs (290 to 291 atoms): 22 to 45 s each on one H100.", "HSE06 single point with a search for lower states in our DFT code, 4 runs (290 to 291 atoms): 72 to 100 s each on one H100.", "HISS single point with a search for lower states in our DFT code (290 atoms): 94 s on one H100.", "r²SCAN displacements of hydrogen in our DFT code (290 atoms): 1,282 s on 16 vCPUs (AMD EPYC 9755)."]}